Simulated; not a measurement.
{"formula": "BaSrCu2As4", "space_group": "Amm2", "property": "relaxed structure and formation energy", "method": {"name": "r²SCAN", "program": "dft", "known_error": "On compounds other than oxides and halides in our tests, it missed measured formation enthalpies by 0.06 eV per atom and volumes by 1.6% on average. Its competing phases and elements may have used any of our builds. Put on one zero, their energies agreed within 0.13 meV per atom in nine of ten, but about one magnetic run in fifty ended in another state."}, "notes": ["A learned potential took the relaxation's first steps, and DFT finished it. No distortion of lower symmetry was looked for, except any that an order of spins or orbitals brings, so the crystal may be unstable against one.", "The hull is built from a list of measured and predicted phases of these elements, in the same method. Most of those were relaxed by a learned potential and then loosely by DFT, which in a few left the potential's cell as it was.", "In our tests the cohesive energies of 22 transition metals missed by 0.4 eV per atom on average, and a compound carries its elements' errors in proportion.", "The states at the Fermi level are averaged over about 0.1 eV.", "A label such as Cu1 counts that element's sites, in the structure's order.", "Our list of phases has no other structure of this formula, so none was compared."], "structure": {"cell": {"a": 4.571, "b": 4.572, "c": 16.867}, "sites": [["Ba", "2a", 0, 0, 0], ["Sr", "2b", 0.5, 0, 0.2107], ["Cu", "2a", 0, 0, 0.788], ["Cu", "2b", 0.5, 0, 0.4179], ["As", "2a", 0, 0, 0.3528], ["As", "2a", 0, 0, 0.643], ["As", "2b", 0.5, 0, 0.5711], ["As", "2b", 0.5, 0, 0.8517]], "relaxed_in": "r²SCAN", "before_relaxation": {"source": "a calculated one from the Open Quantum Materials Database", "space_group": "Amm2", "cell": {"a": 4.61, "b": 4.589, "c": 17.061}, "sites": [["Ba", "2a", 0, 0, 0], ["Sr", "2b", 0.5, 0, 0.2107], ["Cu", "2a", 0, 0, 0.7866], ["Cu", "2b", 0.5, 0, 0.42], ["As", "2a", 0, 0, 0.3525], ["As", "2a", 0, 0, 0.6424], ["As", "2b", 0.5, 0, 0.5717], ["As", "2b", 0.5, 0, 0.852]]}}, "values": {"formation_energy_eV_per_atom": -0.721, "energy_above_hull_meV_per_atom": 34, "cohesive_energy_eV_per_atom": 3.61, "band_gap_eV": 0.0, "states_at_fermi_level_per_eV_per_atom": 0.27, "unenhanced_sommerfeld_coefficient_mJ_per_K2_per_mol_of_atoms": 0.64, "density_g_per_cm3": 6.14, "volume_Å3_per_atom": 22.03, "magnetic_order": "none", "dimensions_of_bonding": 3, "is_polar": true, "nearest_neighbours_Å": {"Cu–As": 2.45, "Sr–As": 3.28, "Ba–As": 3.32}, "neighbours": {"Ba": "10 As at 3.32 to 3.45 Å", "Sr": "10 As at 3.28 to 3.43 Å", "Cu1": "5 As (1 at 2.45 and 4 at 2.53 Å) [CuAs₅ square pyramid]", "Cu2": "5 As (4 at 2.54 and 1 at 2.58 Å) [distorted CuAs₅ square pyramid]", "As1 and As4": "4 Cu at 2.53 to 2.54 Å, 2 Sr at 3.30 to 3.31 Å and 2 Ba at 3.38 to 3.39 Å", "As2": "1 Cu at 2.45 Å, 2 As at 2.59 Å, 2 Ba at 3.32 Å and 4 Sr at 3.43 Å", "As3": "1 Cu at 2.58 Å, 2 As at 2.59 Å, 2 Sr at 3.28 Å and 4 Ba at 3.45 Å"}, "shortest_distances_of_other_pairs_Å": {"Sr–Cu": 3.49, "Ba–Cu": 3.52, "Cu–Cu": 3.9}, "lowest_mixture_of_other_formulas": [{"formula": "BaAs3", "space_group": "C2/m", "share_of_atoms": 0.3, "formation_energy_eV_per_atom": -0.78, "structure_is_from": "the Materials Project"}, {"formula": "SrCu2As2", "space_group": "P4/nmm", "share_of_atoms": 0.25, "formation_energy_eV_per_atom": -0.609, "structure_is_by_analogy": true}, {"formula": "Ba2Cu3As4", "space_group": "Ibam", "share_of_atoms": 0.225, "formation_energy_eV_per_atom": -0.692, "structure_is_by_analogy": true}, {"formula": "SrCuAs", "space_group": "P6_3/mmc", "share_of_atoms": 0.225, "formation_energy_eV_per_atom": -0.944, "structure_is_from": "the Materials Project"}], "energy_above_that_mixture_meV_per_atom": 34}, "notes_on_the_results": {"notes": ["Through its 10 As, Ba shares faces with 4 Ba, 2 Sr and 5 Cu, edges with 8 Sr, and corners with 4 Ba and 6 Cu. Through its 10 As, Sr shares faces with 2 Ba, 4 Sr and 5 Cu, edges with 8 Ba, and corners with 4 Sr and 6 Cu. Through its 5 As, Cu1 shares faces with 1 Ba and 4 Sr, edges with 4 Cu, and corners with 6 Ba and 4 Cu (Cu–As–Cu 129 to 130°). Through its 5 As, Cu2 shares faces with 4 Ba and 1 Sr, edges with 4 Cu, and corners with 6 Sr and 4 Cu (Cu–As–Cu 128 to 129°).", "The formation energy is relative to bcc Ba, fcc Sr (ferromagnetic in r²SCAN, unlike the real metal; the moments lower that metal by about 8 meV per Sr atom), fcc Cu and black As (not its usual form).", "No moments survive from a start with parallel spins."]}, "run_times": {"relaxation_and_ground_state": ["The learned potential PET-MAD, first guess at the structure, which DFT may not use (8 atoms): 10 s on 4 vCPUs (AMD EPYC).", "r²SCAN single point, 4 runs (8 atoms): from 14 s (216 k-points, light settings) to 41 s (540 k-points) on 4 vCPUs (AMD EPYC), summing to 97 s.", "r²SCAN relaxation, 2 runs (8 atoms, 5 steps): 12 s (216 k-points) and 23 s (540 k-points) on 16 vCPUs (AMD EPYC).", "r²SCAN single point with band energies (8 atoms, 280 k-points, bands at 220 k-points): 30 s on 16 vCPUs (AMD EPYC).", "Together these used 24 vCPU-minutes."]}}